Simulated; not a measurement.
{"formula": "MgTiMoO6", "space_group": "P4_2nm", "property": "electronic permittivity and Born charges", "method": {"name": "HSE06 perturbation theory, with the ions held, on the structure from r²SCAN", "program": "dft", "known_error": "In our tests of HSE06 on 19 crystals without moments, the electronic permittivity was typically 2% from the measured one, and at worst 35% too low."}, "notes": ["The indices and the reflectance, at normal incidence, hold well below the gap and above the vibrations, and the polarisability is by Clausius and Mossotti's relation. A single permittivity is a mean over directions, and the single index and the reflectance follow from the mean electronic permittivity. The principal indices are listed lowest first, and the birefringence is their spread.", "Tensors have x along a and y in the plane of a and b, and a Born tensor is that of the atom at its site's listed position, with a row for each direction of the field. An element's sites are numbered in the structure's order.", "The remaining notes are on the crystal's structure and ground state.", "The gap in r²SCAN is typically 20 to 30% too narrow, by our tests."], "caution": "Some of these results are doubtful; see the notes after them.", "structure": {"cell": {"a": 4.651, "c": 8.913}, "sites": [["Mg", "2a", 0, 0, 0], ["Ti", "2a", 0, 0, 0.3303], ["Mo", "2a", 0, 0, 0.6665], ["O", "4c", 0.1876, 0.1876, 0.5017], ["O", "4c", 0.2017, 0.2017, 0.8175], ["O", "4c", 0.2065, 0.2065, 0.1747]], "relaxed_in": "r²SCAN", "starting_structure": "a calculated one from the Alexandria database"}, "values": {"electronic_permittivity": 5.82, "refractive_index": 2.41, "principal_refractive_indices": [2.385, 2.385, 2.468], "birefringence": 0.083, "reflectance_below_the_gap": 0.171, "electronic_polarisability_Å3_per_formula_unit": 14.2, "electronic_permittivity_tensor": [[5.69, 0, 0], [0, 5.69, 0], [0, 0, 6.09]], "born_charges_e": [{"site": "Mg", "mean": 2.41, "tensor": [[2.34, -0.33, 0], [-0.33, 2.34, 0], [0, 0, 2.55]]}, {"site": "Ti", "mean": 6.83, "tensor": [[6.57, -0.81, 0], [-0.81, 6.57, 0], [0, 0, 7.36]]}, {"site": "Mo", "mean": 8.69, "tensor": [[8.38, -1.03, 0], [-1.03, 8.38, 0], [0, 0, 9.3]]}, {"site": "O1", "mean": -2.74, "tensor": [[-1.84, -0.53, 0.35], [-0.53, -1.84, 0.35], [0.29, 0.29, -4.54]]}, {"site": "O2", "mean": -3.08, "tensor": [[-3.21, -1.86, -1.46], [-1.86, -3.21, -1.46], [-1.12, -1.12, -2.82]]}, {"site": "O3", "mean": -3.15, "tensor": [[-3.6, -2.22, 1.0], [-2.22, -3.6, 1.0], [0.88, 0.88, -2.24]]}]}, "ground_state": {"method": "r²SCAN", "program": "dft", "energy_above_hull_meV_per_atom": 78, "magnetic_order": "none"}, "notes_on_the_results": {"notes": ["The structure's stability wasn't tested in HSE06. In r²SCAN a vibration at Γ is imaginary, at 179i cm⁻¹."]}, "run_times": {"this_property": ["HSE06 single point (18 atoms, 32 k-points): 22 s on 16 vCPUs (Intel Xeon).", "HSE06 DFPT permittivity and Born charges with their ground state (18 atoms, 32 k-points, further k-points of its own for the field's response): 72 s on 16 vCPUs (Intel Xeon).", "Together these used 25 vCPU-minutes."]}}